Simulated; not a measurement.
{"series": "Added F atoms in amorphous In–Ga–Zn oxides with In:Ga = 2:1", "what_changes": "Zn's share of the cations, and the rate of cooling where the members' names differ in it", "about": "These values are gathered from the members' own records, and the series may have further members that aren't given here. A pair of members is compared in the methods that have both. The methods disagree on it if two put it in opposite orders, each by more than any stated margin, and it's otherwise too close to tell if one is within that margin. Signs are counted likewise. A percentage is null where the mean size is within the margin. Agreement between methods doesn't show that they're right.", "quantities": [{"quantity": "the mean over sites of the barrier of the lowest hop found at charge −1 (F moves to another place), in eV", "methods_and_checks": ["Plane-wave PAW DFT in our DFT code, in periodic amorphous cells of about 72 metal atoms that a learned potential quenched and r²SCAN relaxed. r²SCAN found the structures, and the hybrids are single points there. DD-PBE0 has 1/ε∞ of exact exchange, and HISS is a double range-separated hybrid. Each site is an O that was chosen at random, apart from its cell's others. \"HSE06, relaxed\" is no single point, but has each structure converged again in HSE06. At each charge DFT relaxed starting structures about the site. Where a first round of those gave a form of the wanted sort, with an even number of electrons, a learned potential proposed more. The lowest form of that sort was taken, which needn't be the lowest in the cell. Where hops were searched, it then settled, step by step, into any lower minimum that it reaches with its charge kept, either over less than 0.2 eV or, if that minimum is no hop away, by a way no higher than its lowest hop. The film wasn't annealed about it. Only the ion F⁻ was searched, between the film's atoms or in the place of an O that it pushes out. The first starts lay within about 3.5 Å of the chosen O, and were followed wherever they relaxed to. A hop moves the defect by over 1.5 Å, or changes which anions are bonded to each other. It keeps its charge all the way, and in r²SCAN has a barrier back of at least 0.15 eV. Ways on which the charge leaves for a band weren't aimed at, and don't count. A move of under 2.5 Å counts only if the ion both loses a metal and gains one. Changing places with an O was hardly searched. A hop may only cross the void that it's in, and leaving that can take several times as much, so the lowest doesn't show how mobile it is. A hop's barrier is r²SCAN's highest saddle over the start, with no zero-point energy or correction for images. Where it has several, those within 0.1 eV of that one were tested too, and some lower ones, as where its prefactor is large. Its rate adds the waiting time over any of them that lengthens the wait by a quarter or more in some method. An untested one may still be the slowest. A rate is along that one way, and counts no time in any minimum but the start. A hop's end may fall further. A single hop may be undone, so these aren't the activation energies of diffusion. A hop is a site's lowest of its sort in r²SCAN, even where the defect would sooner ionise. A site has no value where none of that sort was converged, and may have none where its search suggests a lower one, so those that have one needn't be typical. Nor has it one in a method in which the hop is shallow, with a filled level at its start or a counted saddle over the conduction edge or within 0.3 eV of it. Of a site's hops that end with the same sort of bonds among anions, only the lowest counts, and none does where a lower way was left unjoined. Two sites that lead to one form and hop count once. The methods share their sites, so they can agree on a difference that is only the sites' scatter. At 14 sites of seven such defects in two compositions, r²SCAN's search was repeated with about twice the starts and paths. Two, of F and Cl in an O's place, found lower starts and hadn't ended. Of the others' 14 lowest barriers, eight stayed within 0.05 eV, and six fell, by 3 to 23%, so a lower hop is often missed. Converged again in cells four times as large, in r²SCAN at the lower cutoff, 13 barriers moved by 0.06 eV (root mean square; 4% of their mean), and one of them by about 20%. Another, which moves 26 atoms, didn't converge there. At the same structures, 94 r²SCAN barriers, none of them O₂'s, differed in VASP by 0.05 eV (root mean square; 4% of their mean), and the oxide ion's by 9%. Against the RPA at the same structures, 131 barriers of F, Cl, N₂ and the oxide ion differed by 8% in r²SCAN, 4% in HSE06, 5% in DD-PBE0 and 14% in HISS (root mean squares, over their mean of 1.3 eV). These defects' prefactors weren't tested, and nor was the harmonic approximation. We know of no measured barrier or rate that is surely this defect's, so these values are unchecked."], "members": [{"member": "In:Ga:Zn = 2:1:0, cooled at 10 K/ps", "note": "Over 14 of 16 sites, with a standard error of about 0.17.", "r²SCAN": 1.08, "HSE06": 1.09, "DD-PBE0": 1.09, "HISS": 1.14, "HSE06, relaxed": 1.09}, {"member": "In:Ga:Zn = 2:1:1, cooled at 10 K/ps", "note": "Over 16 of 16 sites, with a standard error of about 0.09.", "r²SCAN": 0.97, "HSE06": 0.97, "DD-PBE0": 0.97, "HISS": 1.01, "HSE06, relaxed": 0.97}, {"member": "In:Ga:Zn = 4:2:3, cooled at 10 K/ps", "note": "Over 10 of 12 sites, with a standard error of about 0.19.", "r²SCAN": 1.33, "HSE06": 1.36, "DD-PBE0": 1.37, "HISS": 1.47, "HSE06, relaxed": 1.36}, {"member": "In:Ga:Zn = 2:1:2, cooled at 10 K/ps", "note": "Over 12 of 14 sites, with a standard error of about 0.11.", "r²SCAN": 0.74, "HSE06": 0.73, "DD-PBE0": 0.73, "HISS": 0.75, "HSE06, relaxed": 0.73}, {"member": "In:Ga:Zn = 2:1:3, cooled at 10 K/ps", "note": "Over 13 of 14 sites, with a standard error of about 0.08.", "r²SCAN": 0.92, "HSE06": 0.94, "DD-PBE0": 0.94, "HISS": 1.0, "HSE06, relaxed": 0.94}], "agreement": {"margin": 0.27, "all methods": {"on_each_member's_sign": {"agree": 5, "disagree": 0}, "on_each_pair's_order": {"agree": 4, "disagree": 0, "too_close_to_tell": 6}}, "HSE06 against r²SCAN": {"on_each_member's_sign": {"agree": 5, "disagree": 0}, "on_each_pair's_order": {"agree": 4, "disagree": 0, "too_close_to_tell": 6}, "mean_difference": 0.01, "mean_absolute_difference_as_percent_of_the_mean_size": 1.4, "mean_absolute_difference_in_changes_between_members_as_percent_of_their_mean_size": null}, "DD-PBE0 against r²SCAN": {"on_each_member's_sign": {"agree": 5, "disagree": 0}, "on_each_pair's_order": {"agree": 4, "disagree": 0, "too_close_to_tell": 6}, "mean_difference": 0.012, "mean_absolute_difference_as_percent_of_the_mean_size": 1.6, "mean_absolute_difference_in_changes_between_members_as_percent_of_their_mean_size": null}, "HISS against r²SCAN": {"on_each_member's_sign": {"agree": 5, "disagree": 0}, "on_each_pair's_order": {"agree": 4, "disagree": 0, "too_close_to_tell": 6}, "mean_difference": 0.066, "mean_absolute_difference_as_percent_of_the_mean_size": 6.5, "mean_absolute_difference_in_changes_between_members_as_percent_of_their_mean_size": null}, "HSE06, relaxed against r²SCAN": {"on_each_member's_sign": {"agree": 5, "disagree": 0}, "on_each_pair's_order": {"agree": 4, "disagree": 0, "too_close_to_tell": 6}, "mean_difference": 0.01, "mean_absolute_difference_as_percent_of_the_mean_size": 1.4, "mean_absolute_difference_in_changes_between_members_as_percent_of_their_mean_size": null}}}, {"quantity": "the mean over sites of log10 of the rate per second of the lowest hop found at charge −1 (F moves to another place), at 400 °C", "methods_and_checks": ["Plane-wave PAW DFT in our DFT code, in periodic amorphous cells of about 72 metal atoms that a learned potential quenched and r²SCAN relaxed. r²SCAN found the structures, and the hybrids are single points there. DD-PBE0 has 1/ε∞ of exact exchange, and HISS is a double range-separated hybrid. Each site is an O that was chosen at random, apart from its cell's others. \"HSE06, relaxed\" is no single point, but has each structure converged again in HSE06. At each charge DFT relaxed starting structures about the site. Where a first round of those gave a form of the wanted sort, with an even number of electrons, a learned potential proposed more. The lowest form of that sort was taken, which needn't be the lowest in the cell. Where hops were searched, it then settled, step by step, into any lower minimum that it reaches with its charge kept, either over less than 0.2 eV or, if that minimum is no hop away, by a way no higher than its lowest hop. The film wasn't annealed about it. Only the ion F⁻ was searched, between the film's atoms or in the place of an O that it pushes out. The first starts lay within about 3.5 Å of the chosen O, and were followed wherever they relaxed to. A hop moves the defect by over 1.5 Å, or changes which anions are bonded to each other. It keeps its charge all the way, and in r²SCAN has a barrier back of at least 0.15 eV. Ways on which the charge leaves for a band weren't aimed at, and don't count. A move of under 2.5 Å counts only if the ion both loses a metal and gains one. Changing places with an O was hardly searched. A hop may only cross the void that it's in, and leaving that can take several times as much, so the lowest doesn't show how mobile it is. A hop's barrier is r²SCAN's highest saddle over the start, with no zero-point energy or correction for images. Where it has several, those within 0.1 eV of that one were tested too, and some lower ones, as where its prefactor is large. Its rate adds the waiting time over any of them that lengthens the wait by a quarter or more in some method. An untested one may still be the slowest. A rate is along that one way, and counts no time in any minimum but the start. A hop's end may fall further. A single hop may be undone, so these aren't the activation energies of diffusion. A hop is a site's lowest of its sort in r²SCAN, even where the defect would sooner ionise. A site has no value where none of that sort was converged, and may have none where its search suggests a lower one, so those that have one needn't be typical. Nor has it one in a method in which the hop is shallow, with a filled level at its start or a counted saddle over the conduction edge or within 0.3 eV of it. Of a site's hops that end with the same sort of bonds among anions, only the lowest counts, and none does where a lower way was left unjoined. Rates are from harmonic transition-state theory with quantum modes and no thermal expansion, times Skodje and Truhlar's tunnelling factor for a parabolic barrier. A prefactor is one saddle's rate divided by exp(−barrier/kT), so it includes the zero-point energy, which the barrier leaves out. Every method's rate has r²SCAN's prefactor, in which any other mode within 15 cm⁻¹ of zero counts as 15. Two sites that lead to one form and hop count once. The methods share their sites, so they can agree on a difference that is only the sites' scatter. At 14 sites of seven such defects in two compositions, r²SCAN's search was repeated with about twice the starts and paths. Two, of F and Cl in an O's place, found lower starts and hadn't ended. Of the others' 14 lowest barriers, eight stayed within 0.05 eV, and six fell, by 3 to 23%, so a lower hop is often missed. Converged again in cells four times as large, in r²SCAN at the lower cutoff, 13 barriers moved by 0.06 eV (root mean square; 4% of their mean), and one of them by about 20%. Another, which moves 26 atoms, didn't converge there. At the same structures, 94 r²SCAN barriers, none of them O₂'s, differed in VASP by 0.05 eV (root mean square; 4% of their mean), and the oxide ion's by 9%. Against the RPA at the same structures, 131 barriers of F, Cl, N₂ and the oxide ion differed by 8% in r²SCAN, 4% in HSE06, 5% in DD-PBE0 and 14% in HISS (root mean squares, over their mean of 1.3 eV). These defects' prefactors weren't tested, and nor was the harmonic approximation. We know of no measured barrier or rate that is surely this defect's, so these values are unchecked."], "members": [{"member": "In:Ga:Zn = 2:1:0, cooled at 10 K/ps", "note": "Over 14 of 16 sites, with a standard error of about 1.19. At 1 of the 16 sites the hop is too fast for the theory in some method, and the mean takes its formula's rate all the same, up to kT/h.", "r²SCAN": 4.7, "HSE06": 4.6, "DD-PBE0": 4.6, "HISS": 4.2, "HSE06, relaxed": 4.6}, {"member": "In:Ga:Zn = 2:1:1, cooled at 10 K/ps", "note": "Over 16 of 16 sites, with a standard error of about 0.64.", "r²SCAN": 5.5, "HSE06": 5.5, "DD-PBE0": 5.5, "HISS": 5.2, "HSE06, relaxed": 5.5}, {"member": "In:Ga:Zn = 4:2:3, cooled at 10 K/ps", "note": "Over 8 of 12 sites, with a standard error of about 1.62. Those that have it needn't be typical.", "r²SCAN": 3.9, "HSE06": 3.6, "DD-PBE0": 3.5, "HISS": 2.7, "HSE06, relaxed": 3.6}, {"member": "In:Ga:Zn = 2:1:2, cooled at 10 K/ps", "note": "Over 12 of 14 sites, with a standard error of about 0.77.", "r²SCAN": 7.5, "HSE06": 7.6, "DD-PBE0": 7.5, "HISS": 7.4, "HSE06, relaxed": 7.6}, {"member": "In:Ga:Zn = 2:1:3, cooled at 10 K/ps", "note": "Over 13 of 14 sites, with a standard error of about 0.58.", "r²SCAN": 6.1, "HSE06": 6.0, "DD-PBE0": 5.9, "HISS": 5.5, "HSE06, relaxed": 5.9}], "agreement": {"margin": 2.29, "all methods": {"on_each_member's_sign": {"agree": 5, "disagree": 0}, "on_each_pair's_order": {"agree": 2, "disagree": 0, "too_close_to_tell": 8}}, "HSE06 against r²SCAN": {"on_each_member's_sign": {"agree": 5, "disagree": 0}, "on_each_pair's_order": {"agree": 2, "disagree": 0, "too_close_to_tell": 8}, "mean_difference": -0.08, "mean_absolute_difference_as_percent_of_the_mean_size": 2.2, "mean_absolute_difference_in_changes_between_members_as_percent_of_their_mean_size": null}, "DD-PBE0 against r²SCAN": {"on_each_member's_sign": {"agree": 5, "disagree": 0}, "on_each_pair's_order": {"agree": 2, "disagree": 0, "too_close_to_tell": 8}, "mean_difference": -0.14, "mean_absolute_difference_as_percent_of_the_mean_size": 2.5, "mean_absolute_difference_in_changes_between_members_as_percent_of_their_mean_size": null}, "HISS against r²SCAN": {"on_each_member's_sign": {"agree": 5, "disagree": 0}, "on_each_pair's_order": {"agree": 2, "disagree": 0, "too_close_to_tell": 8}, "mean_difference": -0.54, "mean_absolute_difference_as_percent_of_the_mean_size": 9.7, "mean_absolute_difference_in_changes_between_members_as_percent_of_their_mean_size": null}, "HSE06, relaxed against r²SCAN": {"on_each_member's_sign": {"agree": 5, "disagree": 0}, "on_each_pair's_order": {"agree": 2, "disagree": 0, "too_close_to_tell": 8}, "mean_difference": -0.1, "mean_absolute_difference_as_percent_of_the_mean_size": 2.5, "mean_absolute_difference_in_changes_between_members_as_percent_of_their_mean_size": null}}}, {"quantity": "the mean over sites of the formation energy at charge −1, in eV", "methods_and_checks": ["Plane-wave PAW DFT in our DFT code, in periodic amorphous cells of about 72 metal atoms that a learned potential quenched and r²SCAN relaxed. r²SCAN found the structures, and the hybrids are single points there. DD-PBE0 has 1/ε∞ of exact exchange, and HISS is a double range-separated hybrid. Each site is an O that was chosen at random, apart from its cell's others. \"HSE06, relaxed\" is no single point, but has each structure converged again in HSE06. At each charge DFT relaxed starting structures about the site. Where a first round of those gave a form of the wanted sort, with an even number of electrons, a learned potential proposed more. The lowest form of that sort was taken, which needn't be the lowest in the cell. Where hops were searched, it then settled, step by step, into any lower minimum that it reaches with its charge kept, either over less than 0.2 eV or, if that minimum is no hop away, by a way no higher than its lowest hop. The film wasn't annealed about it. Only the ion F⁻ was searched, between the film's atoms or in the place of an O that it pushes out. The first starts lay within about 3.5 Å of the chosen O, and were followed wherever they relaxed to. A formation energy has the Fermi level at the same method's conduction edge, counts F from ½F₂ at rest, and has Kumagai and Oba's correction for a charge's images. A site that has no such form, as one that traps nothing, has no value. Two sites that lead to one form count once. The methods share their sites, so they can agree on a difference that is only the sites' scatter. At 30 sites of ten such defects in three compositions, r²SCAN's search was repeated with up to twice the starts and other random shakes. Of their 55 forms, 51 kept their energy within 0.05 eV. The other four differed by 0.3 to 0.5 eV (20 to 35% of r²SCAN's mean gap), two each way, so a search can miss a lower form. In cells four times as large, relaxed again in r²SCAN at the lower cutoff and with no new search, 55 formation energies moved by 0.13 eV, and 39 levels by 0.12 (root mean squares; both about 9% of that gap). Those of charged added O, of two holes and of two trapped electrons moved by up to 0.5. At the same structures, 16 r²SCAN levels differed in VASP by 0.04 eV, and 47 formation energies by 0.08 (root mean squares; 3 and 6% of that gap). No energy or level of this defect in an amorphous film was compared with a measurement, so those and their trends with composition are unchecked. In crystals, the enthalpies of making ZnF₂ and GaF₃ from their metals' oxides and F₂, with O₂ given off, were compared with measured ones, at 298 K and with r²SCAN's harmonic modes. HSE06's were 2.5% off (0.05 eV for each F; a root mean square), within our bar of 0.2 eV, r²SCAN's and DD-PBE0's 3%, and HISS's 6%. HSE06's gap of amorphous InGaZnO₄ is 21% under measured ones, and DD-PBE0's and HISS's are 8 to 9% over."], "members": [{"member": "In:Ga:Zn = 2:1:0, cooled at 10 K/ps", "note": "Over 15 of 16 sites, with a standard error of about 0.08. Hops were searched at 16 sites, which lets a form settle lower.", "r²SCAN": -2.86, "HSE06": -2.76, "DD-PBE0": -3.13, "HISS": -3.44, "HSE06, relaxed": -2.79}, {"member": "In:Ga:Zn = 2:1:1, cooled at 10 K/ps", "note": "Over 14 of 16 sites, with a standard error of about 0.05. Hops were searched at 14 sites, which lets a form settle lower.", "r²SCAN": -3.03, "HSE06": -2.94, "DD-PBE0": -3.34, "HISS": -3.56, "HSE06, relaxed": -2.98}, {"member": "In:Ga:Zn = 4:2:3, cooled at 10 K/ps", "note": "Over 11 of 12 sites, with a standard error of about 0.15. Hops were searched at 12 sites, which lets a form settle lower.", "r²SCAN": -3.19, "HSE06": -3.13, "DD-PBE0": -3.54, "HISS": -3.77, "HSE06, relaxed": -3.17}, {"member": "In:Ga:Zn = 2:1:2, cooled at 10 K/ps", "note": "Over 12 of 14 sites, with a standard error of about 0.07. Hops were searched at 14 sites, which lets a form settle lower.", "r²SCAN": -2.95, "HSE06": -2.89, "DD-PBE0": -3.28, "HISS": -3.53, "HSE06, relaxed": -2.92}, {"member": "In:Ga:Zn = 2:1:3, cooled at 10 K/ps", "note": "Over 14 of 14 sites, with a standard error of about 0.06. Hops were searched at 14 sites, which lets a form settle lower.", "r²SCAN": -3.01, "HSE06": -2.95, "DD-PBE0": -3.32, "HISS": -3.6, "HSE06, relaxed": -2.98}], "agreement": {"margin": 0.22, "all methods": {"on_each_member's_sign": {"agree": 5, "disagree": 0}, "on_each_pair's_order": {"agree": 2, "disagree": 0, "too_close_to_tell": 8}}, "HSE06 against r²SCAN": {"on_each_member's_sign": {"agree": 5, "disagree": 0}, "on_each_pair's_order": {"agree": 2, "disagree": 0, "too_close_to_tell": 8}, "mean_difference": 0.074, "mean_absolute_difference_as_percent_of_the_mean_size": 2.5, "mean_absolute_difference_in_changes_between_members_as_percent_of_their_mean_size": null}, "DD-PBE0 against r²SCAN": {"on_each_member's_sign": {"agree": 5, "disagree": 0}, "on_each_pair's_order": {"agree": 2, "disagree": 0, "too_close_to_tell": 8}, "mean_difference": -0.314, "mean_absolute_difference_as_percent_of_the_mean_size": 10.4, "mean_absolute_difference_in_changes_between_members_as_percent_of_their_mean_size": null}, "HISS against r²SCAN": {"on_each_member's_sign": {"agree": 5, "disagree": 0}, "on_each_pair's_order": {"agree": 2, "disagree": 0, "too_close_to_tell": 8}, "mean_difference": -0.572, "mean_absolute_difference_as_percent_of_the_mean_size": 19.0, "mean_absolute_difference_in_changes_between_members_as_percent_of_their_mean_size": null}, "HSE06, relaxed against r²SCAN": {"on_each_member's_sign": {"agree": 5, "disagree": 0}, "on_each_pair's_order": {"agree": 2, "disagree": 0, "too_close_to_tell": 8}, "mean_difference": 0.04, "mean_absolute_difference_as_percent_of_the_mean_size": 1.3, "mean_absolute_difference_in_changes_between_members_as_percent_of_their_mean_size": null}}}]}